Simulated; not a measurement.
{"formula": "Ga3AlO6", "space_group": "R-3", "property": "point defect", "of": {"defect": "Ho on Ga's site", "site": ["Ga", "6c", 0, 0, 0.1784]}, "method": {"name": "HSE06 supercell at one k-point, with the atoms relaxed from where r²SCAN left them after a search in PBEsol, and corrected for its size, with r²SCAN's changes of energy in a larger supercell of 220 atoms, with the 4f electrons of Ho held in the core, as many as Ho³⁺ has", "program": "VASP 6.6.1, with our DFT code for the band gap and the permittivities, and pydefect 0.10.1 for the correction", "known_error": "This sort of defect wasn't checked systematically, but donors' levels deeper than 0.1 eV were 0.3 eV from measured ones on average, and anion vacancies' 0.5 eV; any level at which the 4f shell of Ho gains or loses an electron is missing, and so is any charge that needs one; it binds localised holes less deeply than our study in r²SCAN, by up to 2 eV in the widest gaps; those tests had no larger supercell and no relaxation in the hybrid."}, "notes": ["An electron that might trap itself beside it wasn't sought. An element's sites are numbered in the order in which the structure lists them.", "The remaining notes are on the crystal's structure and ground state.", "The gap in r²SCAN is typically 20 to 30% too narrow, by our tests."], "caution": "Some of these results are doubtful; see the notes after them.", "structure": {"cell": {"a": 4.929, "c": 26.675}, "sites": [["Ga", "6c", 0, 0, 0.0737], ["Ga", "6c", 0, 0, 0.1784], ["Ga", "6c", 0, 0, 0.3213], ["Al", "6c", 0, 0, 0.4258], ["O", "18f", 0.001, 0.2994, 0.3759], ["O", "18f", 0.0109, 0.6955, 0.1246]], "relaxed_in": "r²SCAN", "starting_structure": "an ordered model of a disordered alloy, made by putting other elements into a structure from the Materials Project or the Crystallography Open Database and relaxing it with the learned potential PET-OMat"}, "values": {"stable_charges": null, "transition_levels": null}, "ground_state": {"method": "r²SCAN", "program": "our DFT code", "energy_above_hull_meV_per_atom": 21, "magnetic_order": "none"}, "notes_on_the_results": {"notes": ["Charges from +2 to −2 were calculated, in a supercell of 80 atoms whose images lie 9.9 Å apart. There, at one mean-value k-point, away from Γ, VASP relaxed 77 defect structures with PBEsol, and then, with r²SCAN, the best at each charge that the defect held. A relaxation stops, often at its first step in the second functional, once it is predicted to gain under 4 meV more in the first or 8 meV in the second, and that gain is counted. One that runs out of steps may have up to 50 meV left. The size correction (after Kumagai and Oba) uses a static permittivity of 11.5 to 16.3 by axis. Each of three sites of Ga had its own search through the charges. The numbers here are for the site Ga2, on which the defect costs least in r²SCAN, to within 0.1 eV, in mid-gap.", "VASP then relaxed the perfect cell and four of the defect's structures in HSE06, on the same lattice. The perfect cell's atoms hardly moved. The valence-band top is the perfect cell's highest level, moved by r²SCAN's step from its k-point to the true top. The gap of 5.29 eV is HSE06's by our DFT code on r²SCAN's structure, plus the 0.01 eV by which relaxing widened it at the cell's k-point.", "With r²SCAN, VASP also relaxed the states that are stable or nearly so in a larger supercell, of 220 atoms whose images lie 13.0 Å apart, and corrected them likewise. That changed their energies by +0.06 eV at +1 and −0.04 eV at 0. HSE06 wasn't run in that cell, and its energies at those charges are given the same changes. A still larger cell might move a level by up to as much again, either way.", "Its levels in HSE06 aren't settled, since the study in r²SCAN, with self-interaction taken out, traps a hole on it, and the hybrid binds it less than that study does, and by under 0.6 eV if at all, starting from a structure from that study.", "Counting from the valence-band top, the study from r²SCAN's energies, in HSE06's gap of 5.28 eV on r²SCAN's structure, has (+1/0) at 0.90 eV. That study's energy at a charge of +1 isn't plain r²SCAN's, whose self-interaction tends to spread a carrier. The trapped hole's energy is taken from its orbital, as calculated in the same structure without that carrier.", "These further numbers aren't settled. By HSE06's own states, at +2, +1 and 0, (+2/+1) lies 0.23 eV above the valence-band top, and (+1/0) lies 0.39 eV above the valence-band top."]}, "run_times": {"this_property": ["Our DFT code, r²SCAN single point (20 atoms, 50 k-points): 4 s on 4 vCPUs (AMD EPYC).", "Our DFT code, HSE06 single point with band energies (20 atoms, 32 k-points, bands at 2 k-points): 32 s on 16 vCPUs (AMD EPYC).", "Our DFT code, r²SCAN single point with band energies (20 atoms, 108 k-points, bands at 4 k-points): 10 s on 4 vCPUs (AMD EPYC).", "Our DFT code, r²SCAN DFPT Γ-point phonons, permittivity and Born charges with their ground state (20 atoms, 50 k-points, further k-points of its own for the field's response): 22 s on 16 vCPUs (AMD EPYC).", "pydefect, finite-size charge corrections, 90 runs: 2 to 8 s each on 4 vCPUs, summing to 3.5 min.", "Its runs, timed or not, include those on the perfect crystal, and the semilocal search for the defect's structures."]}}